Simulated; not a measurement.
{"title": "A matched pair for the selective deposition of Ru: Ru(EtCp)₂, with BuSH as the inhibitor, on Ta(110) and on SiOCH", "precursor": "Ru(EtCp)₂ [bis(ethylcyclopentadienyl)ruthenium]", "inhibitor": "BuSH [butanethiol]", "series": ["Selective deposition: Ru(EtCp)₂ [bis(ethylcyclopentadienyl)ruthenium], after BuSH [butanethiol], on two surfaces. The first is each member in turn, and the second is methylated amorphous SiO₂ (a model of SiOCH), with 2.8 Si–CH₃ and 1.4 OH per nm²"], "method": "Plane-wave PAW DFT, on periodic slabs. Learned potentials quenched any glass and proposed the poses and paths, and r²SCAN+rVV10 refined the lowest, so it gives the structures, bond lengths and charges. The other functionals' energies are single points on those structures, with hybrids only where the slab has a gap. A lower pose or path may exist, and only a few sorts of first reaction were searched. On a layer those were up to three sorts at what is left of the surface, and one attack on the inhibitor.", "known_errors": "Such calculations failed our test of whether they predict a measured selectivity. A kinetic rule, which we fixed beforehand, turned their energies into a call of growth on one surface, on the other, or with no selectivity. It was right for 22 of 50 published cases (44%), where always saying “no selectivity” is right for 25. Of the 25 selective cases it got 6 and had 3 backwards, and it called 9 of the other 25 selective. Where all the functionals agreed it was right for 19 of 38. On 24 further cases it got 11, as does that same guess. This tests the slabs, the energies and that rule together, and says nothing of any one energy's accuracy. The simpler comparisons of rates that are given here weren't tested themselves, and neither they nor the methods' agreement should be read as a forecast of whether or where a film grows. Each surface is one small, ideal patch, which is taken to stay as it is. A rate is that of the most reactive site that was found, however scarce, so a face with few such sites can seem as reactive as one with many. Steps, grain boundaries, dirt, later reactions, the precursor's decomposition in the gas and the growth of nuclei are left out, so a ratio of first steps' rates isn't a film's selectivity. This method's transition states missed our check against measurements: r²SCAN+rVV10 put 18 of 19, mostly of small molecules on silicon and metals, lower against the gas than experiments do, and was off by 0.38 eV on average (76% of their mean size, or 3.7 decades in a rate at 250 °C), and rev-vdW-DF2 by 0.30 eV (59%). A second check judged r²SCAN+rVV10's mean errors by pass marks that we fixed beforehand. Its measurements are mostly of small molecules, and its desorptions mostly of weakly bound ones, near 200 K. The 55 free-energy barriers to desorption from metals were 22% off, mostly too high, which passes, but is no better than guessing one value for all (rev-vdW-DF2 was 30% off, mostly too low, and misses). Without Au and Ag r²SCAN+rVV10's error is 32%, which would miss. The 31 on bare oxides and graphite were 18% off, which passes (rev-vdW-DF2 was 29% off, and misses). The 20 prefactors of desorption were 1.5 decades off, mostly too high, which only just passes, but is no better than guessing one value for all. The 16 free-energy barriers to a first reaction on metals were 26% off, mostly too low, which misses (rev-vdW-DF2 was 26% off, mostly too low, and misses). The 14 free-energy barriers to a layer's decomposition on metals were 51% off, mostly too high, which misses, and is no better than guessing one value for all (rev-vdW-DF2 was 50% off, and misses). The worst was four times too high, in a perfect layer that left its fragments no free site, and 3 more layers gave no value. The 10 chances that a precursor reacts at a collision were 4.2 decades off, too high in 8, which misses, and is no better than guessing one value for all (rev-vdW-DF2 was 4.0 decades off, too high in 8, and misses). About half of those references are our estimates from the dose that saturates a face, whereas the calculation is for its best site. The 12 chances that H₂ or CH₄ reacts at a collision with a metal were 1.6 decades off, too high in 12, which passes (rev-vdW-DF2 was 1.0 decades off, too high in 10, and passes). The 43 full layers' densities were 27% off, which misses. On metals the outcome was right for 42 of 43 molecules that react on heating, and 18 of 27 that leave whole, which misses. Another 5 of its slowest cases hadn't ended. No rate was checked for a precursor of Mo, Ru or Hf, on a native oxide, or for any precursor on a layer. The SiOCH slab may not be in its lowest form. ", "definitions": "Energies are electronic ones, in eV, with no zero-point term. A binding energy, a top and a reaction energy count from the surface and the molecule apart, and are negative where they lie lower. A reaction's top is its highest saddle, or what stands in for one, and its products may lie higher still. Its barrier is that top above the whole molecule's bound state, as it's given. No barrier was searched between that state and the gas or a path's start, so the desorption barrier is taken as the binding's size. A reaction's values are those of the site where its path was followed, and its product may lie lower at another. A table of the fastest reaction's rates takes each method's own fastest at each temperature. But on a layer each reaction's way in from the gas was followed too, and gives the top where it's the harder step. A layer's loss counts from the intact layer, with any co-reactant apart. It's that of one of the better-held molecules, so a weaker one may go sooner, and the last ones later. A method that has no value for it is given r²SCAN+rVV10's in the fates. Those and the uptakes are a freshly dosed layer's, before any co-reactant. A star marks what is bound to the surface, and ·H a molecule or ligand that has taken up a hydrogen.", "rates": {"about": "Rates are by transition-state theory, from each named method's energies on r²SCAN+rVV10's structures, with a value for each temperature. The spread is the range of the methods' logarithms. rev-vdW-DF2 and optB88-vdW are close kin, so their agreement shows little. Gases are ideal, with their translation, rigid rotation, symmetry number and spin. Calculated vibrations are r²SCAN+rVV10's harmonic ones, of the whole molecule and of the surface's light atoms that it engages. A small imaginary one counts as real, and any under 50 cm⁻¹ is raised to that. Estimated vibrations come from a rule of ours, which turns a gas's rigid motions into soft vibrations and is fitted to calculated ones, so their prefactors are only typical ones. On 919 calculated states, most of them outside that fit, it misses the free energy's thermal part by 12% on average (about 13-fold in a rate at 280 °C), and by far more with bulky ligands, so it's shifted to match a like calculated state where there is one. For a bulky precursor that is bonded or reacting on an insulator's layer, that shift instead comes from fits of ours to how tightly its structure is held, made on about 4,000 calculated states. With each face left out in turn, they miss those states' thermal part by 5% on average (about threefold in a rate at 250 °C). They're less sure in the most crowded states, and at a top that is no saddle. On a conductor's layer the same fits are used, and are less sure, since they were made on insulators. They're corrected there by half of their mean miss on the clean face, for that precursor or else for others. Every site is taken to cover 0.2 nm², to match the calculated one, to ignore its neighbours and to trap each molecule that strikes it while it's empty. Desorption follows from that by detailed balance. “At once” marks a constant over kT/h, about 10¹³ s⁻¹, where this theory fails and no spread is given. A reaction's rate is how fast an unreacted site is converted for good, if that were its only reaction. A product can fall back until its by-product leaves, or until a further step uses it up, which is assumed to take a second. Only the time that a site spends unreacted is counted, so a rate can exceed that step's. A reaction with no barrier, whose product lies below the bound molecule, is taken straight from the gas, with no wait as that molecule, so its rate is an upper limit. A layer's group that leaves as a molecule counts as lost only once it's in the gas. An H atom that splits off an arriving molecule on a metal is assumed not to return. The rate includes the wait for a molecule, so it can't exceed the collisions, and methods that all reach that limit may still differ on the barrier. Tunnelling, other conformers and a weakly bound molecule's free gliding are left out, so the spread isn't the whole error. These are single steps on an ideal face, and not rates of growth.", "celsius": [150, 250, 350], "pressures_Pa": {"precursor": 10, "inhibitor": 100}}, "surfaces": {"Ta(110)": {"is": "bare Ta(110)", "work_function_eV": {"r²SCAN+rVV10": 4.98}}, "SiOCH": {"is": "methylated amorphous SiO₂ (a model of SiOCH), with 2.8 Si–CH₃ and 1.4 OH per nm²", "note": "This is one patch of 1.5 nm² of one glass, whose sites differ from each other and from other patches'. It has strained small rings, and hollows about 5 Å deep. Its methyls are all on top, where a real low-k film also has them inside, and often pores.", "slab's_band_edges_from_the_vacuum_eV": {"r²SCAN+rVV10": {"highest_filled": -7.73, "lowest_empty": -1.43}, "HSE06-D3(BJ)": {"highest_filled": -8.57, "lowest_empty": -1.24}}}}, "precursor_on_the_clean_surfaces": {"Ta(110)": {"cell": "1.23 nm², 64 atoms before the gas, 3×3 k-points and 510 eV", "doubts": ["Some of these results are doubtful; see the notes after them."], "whole_molecule": {"held_by": "3 bonds between its Ru and the face's Ta and 10 bonds between its C and the face's Ta", "shortest_distances_Å": {"its Ru to the face's Ta": 2.58, "its C to the face's Ta": 2.22}, "its_most_stretched_bond": "Ru–C, by 110%", "bader_charge_of_the_bound_molecule_e": -2.65, "binding_energy_eV": {"r²SCAN+rVV10": -4.72, "rev-vdW-DF2": -3.91, "optB88-vdW": -3.8, "spread": "0.92 eV (19%)"}, "vibrations": "calculated", "desorption": {"log10_prefactor_per_second_at_250_C": 18.8, "log10_rate_constant_per_second": {"r²SCAN+rVV10": [-38.7, -27.7, -20.2], "rev-vdW-DF2": [-29.0, -19.8, -13.6], "optB88-vdW": [-27.7, -18.8, -12.8], "spread": [11.0, 8.9, 7.4]}}}, "fastest_reaction_by_r²SCAN+rVV10_at_250_C": {"equation": "Ru(EtCp)₂ → Ru(EtCp)* + EtCp*", "doubts": ["Some of these results are doubtful; see the notes after them."], "sort": "scission of its Ru–EtCp bond", "lengths_at_its_top_Å": {"Ru–C, parting": 3.57}, "bader_charge_of_the_gas's_atoms_at_its_end_e": -2.75, "reaction_energy_eV": {"r²SCAN+rVV10": -5.47, "rev-vdW-DF2": -4.65, "optB88-vdW": -4.67, "spread": "0.82 eV (15%)"}, "vibrations": "calculated", "log10_prefactor_per_second_at_250_C": 13.9, "notes_on_the_results": {"doubts": ["One of its bonds parts where no saddle was located, so its saddle is that of another stage."]}}, "other_reactions": [{"equation": "Ru(EtCp)₂ → C₁₄H₁₇Ru* + H*, by C–H scission", "r²SCAN+rVV10": {"reaction_energy_eV": -4.95}}], "notes_on_the_results": {"doubts": ["The bound molecule has a bond far longer than in the gas (Ru–C, by 110%), so it's only loosely called whole. Its binding, and the barriers that count from it, are those of a molecule that has already opened or partly come apart."]}}, "SiOCH": {"cell": "1.45 nm², 109 atoms before the gas, 1×1 k-points and 540 eV", "whole_molecule": {"held_by": "no bond or hydrogen bond, going by distances", "shortest_distances_Å": {"its C to the face's H": 2.1}, "bader_charge_of_the_bound_molecule_e": 0.03, "binding_energy_eV": {"r²SCAN+rVV10": -0.84, "rev-vdW-DF2": -0.77, "optB88-vdW": -1.1, "HSE06-D3(BJ)": -0.97, "ωB97M-V": -0.9, "spread": "0.33 eV (39%)"}, "vibrations": "calculated", "desorption": {"log10_prefactor_per_second_at_250_C": 17.3, "log10_rate_constant_per_second": {"r²SCAN+rVV10": [8.6, 10.3, 11.4], "rev-vdW-DF2": [9.3, 10.9, 11.9], "optB88-vdW": [5.5, 7.8, 9.3], "HSE06-D3(BJ)": [7.0, 9.0, 10.3], "ωB97M-V": [7.8, 9.6, 10.8], "spread": [3.8, 3.1, 2.6]}}}, "fastest_reaction_by_r²SCAN+rVV10_at_250_C": {"equation": "O–H* + Ru(EtCp)₂ → O–Ru(EtCp)* + EtCpH", "doubts": ["Some of these results are doubtful; see the notes after them."], "sort": "exchange of its EtCp with the face's O–H", "lengths_at_its_top_Å": {"O–H, parting": 1.24, "H–C, forming": 1.35, "Ru–O, forming": 2.17}, "reaction_energy_with_the_by_product_in_the_gas_eV": {"r²SCAN+rVV10": 1.98, "rev-vdW-DF2": 1.89, "optB88-vdW": 1.57, "HSE06-D3(BJ)": 1.96, "ωB97M-V": 2.02, "spread": "0.45 eV (23%)"}, "desorption_barrier_of_the_by_product_eV": {"r²SCAN+rVV10": 1.73, "rev-vdW-DF2": 1.62, "optB88-vdW": 1.71, "HSE06-D3(BJ)": 1.57, "ωB97M-V": 1.57, "spread": "0.16 eV (9%)"}, "vibrations": "calculated", "log10_prefactor_per_second_at_250_C": 12.2, "notes_on_the_results": {"doubts": ["A stretch of its way has no located saddle, and a higher one may lie there."]}}}}, "inhibitor_on_the_clean_surfaces": {"Ta(110)": {"cell": "1.23 nm², 64 atoms before the gas, 3×3 k-points and 510 eV", "whole_molecule": {"held_by": "2 bonds between its S and the face's Ta", "shortest_distances_Å": {"its S to the face's Ta": 2.5}, "bader_charge_of_the_bound_molecule_e": -0.37, "binding_energy_eV": {"r²SCAN+rVV10": -2.08, "rev-vdW-DF2": -1.77, "optB88-vdW": -1.77, "spread": "0.31 eV (15%)"}, "vibrations": "calculated", "desorption": {"log10_prefactor_per_second_at_250_C": 18.0, "log10_rate_constant_per_second": {"r²SCAN+rVV10": [-5.8, -1.2, 1.8], "rev-vdW-DF2": [-2.2, 1.7, 4.3], "optB88-vdW": [-2.1, 1.7, 4.3], "spread": [3.7, 2.9, 2.5]}}}, "fastest_reaction_by_r²SCAN+rVV10_at_250_C": {"equation": "BuSH → SBu* + H*, by S–H scission", "doubts": ["Some of these results are doubtful; see the notes after them."], "sort": "scission of its S–H bond", "bader_charge_of_the_gas's_atoms_at_its_end_e": -1.4, "reaction_energy_eV": {"r²SCAN+rVV10": -4.82, "rev-vdW-DF2": -4.18, "optB88-vdW": -4.13, "spread": "0.69 eV (14%)"}, "vibrations": "calculated", "notes_on_the_results": {"doubts": ["No barrier was found on the path to its product, so its rate is an upper limit.", "Its reaction energy is that of a lower form of the product, to which no way was calculated."]}}, "other_reactions": [{"equation": "BuSH → SH* + C₄H₉*", "doubts": ["Some of these results are doubtful; see the notes after them."], "r²SCAN+rVV10": {"reaction_energy_eV": -4.33}, "notes_on_the_results": {"doubts": ["Another proposed path, which might be lower, came to nothing in DFT.", "Its reaction energy is that of a lower form of the product, to which no way was calculated."]}}]}, "SiOCH": {"cell": "1.45 nm², 109 atoms before the gas, 1×1 k-points and 540 eV", "whole_molecule": {"held_by": "1 hydrogen bond between its S and the face's H and 1 hydrogen bond between its H and the face's O", "shortest_distances_Å": {"its S to the face's H": 2.22, "its H to the face's O": 2.27}, "bader_charge_of_the_bound_molecule_e": 0.06, "binding_energy_eV": {"r²SCAN+rVV10": -0.76, "rev-vdW-DF2": -0.75, "optB88-vdW": -0.96, "HSE06-D3(BJ)": -0.87, "ωB97M-V": -0.77, "spread": "0.21 eV (28%)"}, "vibrations": "calculated", "desorption": {"log10_prefactor_per_second_at_250_C": 16.9, "log10_rate_constant_per_second": {"r²SCAN+rVV10": [9.3, 10.8, 11.7], "rev-vdW-DF2": [9.4, 10.8, 11.8], "optB88-vdW": [6.8, 8.8, 10.1], "HSE06-D3(BJ)": [7.9, 9.6, 10.8], "ωB97M-V": [9.1, 10.6, 11.6], "spread": [2.6, 2.0, 1.7]}}}, "fastest_reaction_by_r²SCAN+rVV10_at_250_C": {"equation": "OH* + BuSH → SBu* + H₂O", "sort": "condensation of its S–H with the face's O–H group", "lengths_at_its_top_Å": {"S–H, parting": 1.76, "Si–O, parting": 1.8, "H–O, forming": 1.11, "Si–S, forming": 2.4}, "reaction_energy_with_the_by_product_in_the_gas_eV": {"r²SCAN+rVV10": 0.29, "rev-vdW-DF2": 0.25, "optB88-vdW": 0.14, "HSE06-D3(BJ)": 0.13, "ωB97M-V": 0.24, "spread": "0.16 eV (55%)"}, "desorption_barrier_of_the_by_product_eV": {"r²SCAN+rVV10": 0.32, "rev-vdW-DF2": 0.26, "optB88-vdW": 0.31, "HSE06-D3(BJ)": 0.26, "ωB97M-V": 0.28, "spread": "0.06 eV (19%)"}, "vibrations": "calculated and estimated", "log10_prefactor_per_second_at_250_C": 11.5}, "other_reactions": [{"equation": "BuSH → SBu* + H*, by S–H scission, opening one of the face's Si–O bonds", "r²SCAN+rVV10": {"reaction_energy_eV": -0.4}, "notes_on_the_results": {"doubts": ["At 250 °C its product mostly falls back."]}}]}}, "inhibitor_layers": {"Ta(110)": {"form": "a layer of C₄H₉S from BuSH, held by S–Ta bonds (BuSH → C₄H₉S* + ½ H₂)", "molecules_in_the_cell": 7, "molecules_per_nm2": 5.7, "height_Å": 7.7, "bonds_to_the_face": {"S–Ta": {"for_each_molecule": 3.6, "mean_Å": 2.56}}, "share_of_the_face_hidden_from_above": 1.0, "widest_opening_from_above_Å": 0.2, "widest_opening_with_one_missing_Å": 1.8, "energy_of_adding_the_first_eV": {"r²SCAN+rVV10": -3.69, "rev-vdW-DF2": -3.24, "optB88-vdW": -3.22, "spread": "0.47 eV (13%)"}, "loss_by_heat": {"equation": "C₄H₉S* → C₄H₉* + S*", "doubts": ["Some of these results are doubtful; see the notes after them."], "reaction_energy_eV": {"r²SCAN+rVV10": -1.42, "rev-vdW-DF2": -1.25, "optB88-vdW": -1.25, "spread": "0.17 eV (12%)"}, "vibrations": "calculated and estimated", "log10_rate_of_crossing_its_top_per_molecule_per_second": {"r²SCAN+rVV10": [10.1, 10.6, 11.0], "rev-vdW-DF2": [10.5, 11.0, 11.3], "optB88-vdW": [10.4, 10.9, 11.2], "spread": [0.4, 0.4, 0.3]}, "notes_on_the_results": {"doubts": ["In C₄H₉S* → C₄H₉* + S* nothing was followed to the gas. Its products lie where the path ended, which may be far above their lowest places. So the molecule may decompose nearly as fast as it crosses that top.", "The layer is crowded, in that its weakest molecule gains 1.6 eV less than a lone one in r²SCAN+rVV10. Any one molecule's loss can relieve that, so a fast loss may only thin the layer."]}}}, "SiOCH": {"no_layer": "No layer was built, since by r²SCAN+rVV10 the whole molecule leaves within a second even at 100 °C, and no reaction that was found would leave a lasting product within an hour at 1 kPa and up to 400 °C."}}, "precursor_on_a_full_layer": {"Ta(110)": {"note": "These take the layer as given, though r²SCAN+rVV10 doesn't show it to stay at 150 or 250 or 350 °C.", "cell": "1.23 nm², with 162 atoms in the slab and its layer, 3×3 k-points and a cutoff of 510 eV", "whole_molecule": {"held_by": "no bond or hydrogen bond, going by distances", "shortest_distances_Å": {"its H to an inhibitor's H": 2.25}, "height_of_its_Ru_above_the_undisturbed_layer's_highest_heavy_atom_Å": 3.2, "bader_charge_of_the_bound_molecule_e": 0.01, "binding_energy_eV": {"r²SCAN+rVV10": -0.68, "rev-vdW-DF2": -0.61, "optB88-vdW": -0.91, "spread": "0.30 eV (44%)"}, "vibrations": "estimated", "desorption": {"log10_prefactor_per_second_at_250_C": 18.2, "log10_rate_constant_per_second": {"r²SCAN+rVV10": [11.4, 12.8, "at once"], "rev-vdW-DF2": [12.3, "at once", "at once"], "optB88-vdW": [8.8, 10.6, 11.8], "spread": [3.5, null, null]}}}}}, "precursor_on_a_layer_with_one_molecule_missing": {"Ta(110)": {"note": "These take the layer as given, though r²SCAN+rVV10 doesn't show it to stay at 150 or 250 or 350 °C.", "cell": "1.23 nm², with 148 atoms in the slab and its layer, 3×3 k-points and a cutoff of 510 eV", "not_searched": ["The products of scission of its Ru–EtCp bond didn't keep their bonds as DFT relaxed them."], "whole_molecule": {"held_by": "no bond or hydrogen bond, going by distances", "shortest_distances_Å": {"its H to an inhibitor's H": 2.24}, "height_of_its_Ru_above_the_undisturbed_layer's_highest_heavy_atom_Å": 3.0, "bader_charge_of_the_bound_molecule_e": 0.0, "binding_energy_eV": {"r²SCAN+rVV10": -0.65, "rev-vdW-DF2": -0.6, "optB88-vdW": -0.89, "spread": "0.29 eV (45%)"}, "vibrations": "estimated", "desorption": {"log10_rate_constant_per_second": {"r²SCAN+rVV10": [11.8, "at once", "at once"], "rev-vdW-DF2": [12.4, "at once", "at once"], "optB88-vdW": [9.0, 10.8, 12.0], "spread": [3.4, null, null]}}}, "fastest_reaction_by_r²SCAN+rVV10_at_250_C": {"equation": "Ru(EtCp)₂ → C₁₄H₁₇Ru* + H*, by C–H scission", "doubts": ["Some of these results are doubtful; see the notes after them."], "sort": "scission of one of its C–H bonds", "lengths_at_its_top_Å": {"C–H, parting": 1.49}, "reaction_energy_eV": {"r²SCAN+rVV10": 0.23, "rev-vdW-DF2": 0.55, "optB88-vdW": 0.23, "spread": "0.32 eV (139%)"}, "vibrations": "estimated", "log10_prefactor_per_second_at_250_C": 12.3, "notes_on_the_results": {"doubts": ["By r²SCAN+rVV10 at 250 °C its H could return within a second, so its rate holds only if that H is carried off.", "Its saddle wasn't followed down to the reactants and the products.", "The search met a form of the layer that lies 0.40 eV below the one that it was given, and its energies count from that."]}}, "notes_on_the_results": {"doubts": ["The search met a form of the layer that lies 0.40 eV below the one that it was given, and its energies count from that."]}}}, "comparison": {"about": "These are calculated steps on ideal slabs, and no forecast of whether or where a film grows, even where the methods agree. A rule that we built on such steps called 22 of 50 published cases of selective deposition rightly (44%), where always saying “no selectivity” gets 25. What follows comes from the same states as the rates above. The precursor's uptake is how often an empty site gains it for at least a second. Where the bound molecule stays that long, every collision is assumed to count, less any that a calculated saddle before that state turns back. Otherwise it's the collisions times the chance of its likeliest reaction that leaves its central atom there. It has a range where a product can fall back or carry that atom off, or where the whole molecule, if it ignored its neighbours, would fill most sites but leaves within a second, as the further step that uses that state up takes a second or no time. Where r²SCAN+rVV10 has a by-product leave within that second, its calculated exit is the further step, and gives no range. By our own criterion the inhibitor stays where a lone molecule takes the layer's form within 100 s at 100 Pa, and then can't return to the gas within a second. A form that loses an H to a metal, or an acidic one to a bare metallic nitride's N or a metal's adsorbed O (whose hop to the metal is assumed), stays instead unless it's over 0.2 eV uphill in free energy, with that H adsorbed or gone as H₂ at 0.1 Pa, and always where we lack the H's energy. The layer is then taken to be complete, unless heat removes one of its molecules, or takes one over the top of a scission on a metal (other than a β hydrogen's), within a second, which may only thin it, and the precursor then has no rate. Nor has it where a form that wouldn't last crosses such a top, or loses one of two fragments other than H, sooner than it returns to the gas. Otherwise, where no form stays the surface is taken to be clean, though a few molecules may still break there, and where only another form does, whose layer wasn't calculated, the precursor has no rate. A layer is full by our own cut-off on what a further molecule gains, and a missing molecule's site is as it was before the inhibitor came. Further bonds, cross-links and reactions of a molecule's leftover ligands are left out, and only a few sorts of loss were searched. A form that has given off a by-product is assumed not to return, though on a hydroxylated oxide it might, by taking a neighbouring OH's proton.", "the_inhibitor's_fate": {"Ta(110)": {"r²SCAN+rVV10": ["thins or decomposes", "thins or decomposes", "thins or decomposes"], "rev-vdW-DF2": ["thins or decomposes", "thins or decomposes", "thins or decomposes"], "optB88-vdW": ["thins or decomposes", "thins or decomposes", "thins or decomposes"]}, "SiOCH": {"r²SCAN+rVV10": ["reacts too slowly to stay", "reacts too slowly to stay", "reacts too slowly to stay"], "rev-vdW-DF2": ["reacts too slowly to stay", "reacts too slowly to stay", "reacts too slowly to stay"], "optB88-vdW": ["reacts too slowly to stay", "reacts too slowly to stay", "reacts too slowly to stay"], "HSE06-D3(BJ)": ["reacts too slowly to stay", "reacts too slowly to stay", "reacts too slowly to stay"], "ωB97M-V": ["reacts too slowly to stay", "reacts too slowly to stay", "reacts too slowly to stay"]}}, "log10_of_the_precursor's_uptake_on_Ta(110)_over_that_on_SiOCH": {"without the inhibitor": {"r²SCAN+rVV10": ["18.8 to 22.8", 18.6, 15.6], "rev-vdW-DF2": ["19.1 to 22.0", 17.8, 15.0], "optB88-vdW": ["14.4 to 18.1", 14.7, 12.4], "spread": [4.7, 3.9, 3.2]}}, "at_250_C": {"the inhibitor": "By r²SCAN+rVV10, on Ta(110) the inhibitor thins or decomposes, and on SiOCH it reacts too slowly to stay. On Ta(110) heat breaks up a better-held molecule of the layer in very roughly 10^-11 s (C₄H₉S* → C₄H₉* + S*, -1.4 eV), though its fragments may rejoin. What that leaves can differ from the calculated gap.", "without the inhibitor": "By r²SCAN+rVV10, on Ta(110) the precursor binds by 4.7 eV and stays, and is assumed to be taken up at every collision, which is an upper limit, as any barrier on its way in is left out. On Ta(110) its bound state already has a bond far longer than in the gas, and so is partly reacted. On SiOCH the precursor is taken up by reacting (O–H* + Ru(EtCp)₂ → O–Ru(EtCp)* + EtCpH), at under 10^-10 s⁻¹. On SiOCH part of that reaction's way has no calculated top, so the rate may be too high. Its calculated uptake is at least tenfold faster on Ta(110) by all 3 methods."}}, "run_times": {"about": "Measured hours of all the calculations that this pair draws on, most of which other records share. A card is a GPU.", "programs": ["dft", "dft", "PET-MAD-S 1.6.0", "dft-python", "simple-dftd3 1.7"], "r²SCAN+rVV10": {"core_hours": 3592.24, "card_hours": 0.04}, "rev-vdW-DF2": {"core_hours": 320.94}, "optB88-vdW": {"core_hours": 324.81}, "HSE06-D3(BJ)": {"core_hours": 0.17, "card_hours": 0.06}, "ωB97M-V": {"core_hours": 0.43, "card_hours": 0.14}, "searches, and other runs": {"core_hours": 941.54, "card_hours": 0.18}}}